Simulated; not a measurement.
{"material": "amorphous SiO₂/largely crystalline HfO₂ with an oxide layer of 50% B and 50% Mg", "family": "dipole layers between amorphous silica and largely crystalline hafnia", "design": {"dopant": "Mg", "codopant": "B", "share": 50}, "added_cations_1e14_per_cm2": {"B": 3.63, "Mg": 3.63}, "method": "Learned potentials made this structure. NEP89 quenched the two films, and PET-MAD relaxed them, and then, with every mass set to 25 u, melted the middle of the stack at 5000 K, held it at 3200 K for 4.5 ps, cooled it to 1400 K in 9 ps and then to 100 K, and relaxed it. r²SCAN at 500 eV (PAW, Γ point, dipole correction) then relaxed it for up to 12 steps, towards 0.12 eV/Å. Atoms tagged 0 stayed where the potentials put them, and those tagged 2 moved as one body. The undoped stacks' and crystalline oxides' values were calculated beforehand in the DFT code, with the same PAW files. A threshold shift is the vacuum step of a blank, which is the same stack with a layer of HfO₂, less this stack's.", "check_against_measurements": "This method missed its check: for six elements, differences between mean shifts were 0.32 V off, where 0.25 was allowed and predicting no change gives 0.44. That supports a large change's direction, and not its size. The other quantities are unchecked.", "limits": "There is no silicon channel, gate metal or fixed charge, and the layer was put at the interface by hand. The potentials have no explicit long-range electrostatics. PET-MAD's energies favour large dipoles more than r²SCAN's do, so it probably exaggerates differences between layers. The slab's free faces can set its gap. The melt's height is fixed by an assumed volume for each oxide, which the added thickness mostly repeats.", "note": "This is one small glass. Its step scatters from glass to glass by 0.6 to 1.2 V, depending on the layer, so only the mean of many is a prediction. A state's shares are as the DFT code divides it among the atoms, and another division would give other shares.", "zero_of_the_shifts": "The blank only adds HfO₂ to HfO₂, which should shift nothing, yet its vacuum step lies 0.26 ± 0.05 V from that of the stack with no layer, for an unknown cause. So the zero of these shifts is unsure by about that much, and those from the blank were mostly more negative than the measured ones. This layer's mean shift is negative from the blank and positive from the stack with no layer, so the calculation doesn't show which way it moves a threshold.", "threshold_shift_of_all_cells_V": {"mean": -0.23, "standard_error": 0.079, "cells": 127, "mean_from_the_stack_with_no_layer": 0.039}, "r2SCAN": {"vacuum_step_hafnia_less_silica_eV": -0.574, "slab_gap_eV": 4.346, "highest_filled_state_shares": {"O": 0.95, "Si": 0.0, "Hf": 0.04, "B": 0.0, "Mg": 0.0}, "lowest_empty_state_shares": {"O": 0.54, "Si": 0.03, "Hf": 0.34, "B": 0.03, "Mg": 0.06}, "threshold_shift_V": -0.222, "largest_force_left_eV_per_angstrom": 0.219, "dopants": {"B": {"effective_coordination_number": 2.95, "oxygen_bond_angstrom": 1.383, "share_of_its_oxygens_on_Si": 0.08, "share_of_its_oxygens_on_Hf": 0.83}, "Mg": {"effective_coordination_number": 4.17, "oxygen_bond_angstrom": 2.012, "share_of_its_oxygens_on_Si": 0.25, "share_of_its_oxygens_on_Hf": 0.75}}, "Si_O_Si_bridges": 45, "oxygens_on_one_Si": 6, "O_O_bonds": 0}, "structure_from_the_learned_potentials": {"cell_angstrom": [10.5, 10.5, 28.0], "elements": "O Si O O Si O O O Si O O O Si Si O O Si O O Si Si Si O O O O O O O Si Si O O Si O Si Si O Si O O O O O O O Si O O Si O Si O Si O Si O O O Si O O O Si O O Si Si O O O O O O Hf O O Hf O Hf O Hf O O Hf O O O O O O Hf O O Hf Hf O O Hf O Hf O O O O O O Hf Hf Hf O Hf O Hf Hf O Hf O O O O Hf O O O Hf Hf O O Hf O O O Hf O O Hf O O O Hf O O O B B O O Mg Mg O B O O O Mg O O Mg O B O", "tags": "111010011110011110000000011011011100110100001000111110100110100100001011222122221211212122112121111122112111112221121122112212211222121112221221111111111111111111", "positions_angstrom": [[0.676, 8.333, 12.393], [9.931, 9.287, 11.925], [5.975, 6.175, 9.031], [5.727, 4.44, 7.218], [4.288, 8.286, 11.496], [9.86, 3.636, 5.818], [4.069, 10.345, 7.557], [7.434, 8.104, 10.353], [0.733, 1.514, 11.728], [6.825, 3.802, 9.508], [5.717, 7.994, 12.324], [3.89, 1.062, 5.214], [5.192, 7.603, 6.002], [7.212, 2.229, 9.62], [0.676, 4.781, 9.928], [3.195, 5.751, 9.056], [1.57, 5.974, 9.168], [2.062, 2.992, 5.567], [9.553, 6.292, 5.976], [6.739, 4.906, 8.376], [4.602, 10.347, 6.012], [10.162, 10.208, 6.444], [0.714, 2.523, 7.754], [4.682, 3.587, 5.13], [3.867, 2.398, 7.473], [8.635, 8.557, 12.617], [2.257, 1.288, 12.196], [0.279, 1.008, 5.647], [8.741, 2.052, 8.936], [8.53, 8.682, 9.281], [3.622, 2.554, 5.853], [1.409, 7.209, 10.224], [4.852, 1.724, 12.159], [7.193, 8.712, 11.839], [6.201, 0.14, 6.179], [4.479, 6.776, 8.846], [1.61, 7.151, 11.834], [0.63, 1.429, 10.129], [4.22, 1.172, 8.499], [3.423, 1.096, 9.884], [7.399, 4.626, 5.242], [4.439, 8.884, 5.304], [8.222, 4.952, 7.689], [5.248, 6.187, 5.208], [5.868, 1.434, 8.977], [1.017, 6.368, 7.684], [5.783, 4.693, 5.626], [9.318, 7.638, 8.312], [1.26, 5.58, 12.309], [0.174, 4.577, 11.495], [3.874, 9.8, 11.76], [3.678, 0.898, 11.495], [10.289, 0.332, 12.358], [8.778, 4.847, 6.143], [6.84, 10.23, 12.051], [7.301, 9.563, 6.682], [8.658, 9.953, 5.903], [0.406, 3.079, 12.075], [3.17, 7.362, 12.229], [10.303, 7.266, 7.068], [7.496, 2.059, 11.187], [10.142, 0.188, 7.998], [4.367, 7.405, 7.373], [8.397, 4.818, 13.415], [7.586, 9.566, 8.284], [0.325, 8.695, 6.414], [10.347, 1.604, 8.766], [0.586, 2.57, 6.139], [9.167, 4.986, 11.93], [6.732, 8.081, 6.279], [9.633, 9.336, 10.314], [4.382, 7.962, 9.94], [8.736, 9.482, 20.855], [5.236, 6.759, 21.055], [1.737, 8.233, 22.44], [5.096, 9.747, 17.229], [3.478, 1.837, 22.864], [10.483, 0.396, 21.334], [5.229, 4.229, 20.858], [10.483, 5.645, 21.341], [7.469, 8.284, 17.705], [5.238, 8.232, 22.445], [3.478, 5.542, 19.291], [3.881, 1.319, 15.748], [6.984, 0.395, 21.342], [3.247, 4.518, 17.052], [6.982, 1.834, 22.869], [8.928, 2.925, 17.369], [10.486, 9.528, 22.808], [1.734, 6.758, 21.052], [4.743, 4.786, 13.196], [8.659, 4.586, 18.449], [1.733, 1.509, 21.048], [7.922, 3.279, 13.739], [8.73, 2.981, 22.445], [2.527, 2.543, 16.48], [4.777, 2.751, 18.344], [2.35, 6.06, 14.758], [7.254, 10.129, 16.015], [7.986, 0.98, 14.739], [1.73, 2.981, 22.442], [6.989, 9.528, 22.818], [7.046, 8.295, 15.169], [1.158, 3.045, 17.97], [3.486, 7.089, 22.864], [5.215, 6.458, 17.424], [5.704, 2.418, 14.684], [5.129, 4.676, 18.536], [1.789, 9.862, 18.565], [3.426, 6.549, 16.258], [10.482, 1.834, 22.865], [3.484, 5.646, 21.339], [8.735, 6.759, 21.054], [6.73, 1.528, 12.91], [1.721, 4.75, 18.686], [8.733, 1.512, 21.052], [6.971, 6.736, 16.471], [7.037, 4.592, 16.75], [3.488, 9.531, 22.816], [10.487, 7.086, 22.869], [9.142, 6.238, 17.27], [8.734, 9.388, 18.732], [5.241, 9.479, 20.859], [5.234, 1.508, 21.055], [6.966, 5.293, 19.22], [8.737, 8.232, 22.442], [6.983, 5.644, 21.343], [10.39, 5.318, 19.26], [3.011, 8.454, 17.635], [3.483, 0.395, 21.338], [6.974, 4.277, 22.819], [1.74, 9.48, 20.855], [1.758, 3.427, 14.943], [5.23, 2.983, 22.444], [7.101, 0.224, 19.254], [10.465, 0.16, 19.212], [5.343, 0.842, 18.52], [8.724, 4.231, 20.861], [6.988, 7.085, 22.87], [1.73, 4.23, 20.858], [7.49, 2.772, 15.77], [10.476, 4.277, 22.815], [3.479, 4.28, 22.816], [1.553, 0.681, 17.101], [10.377, 6.874, 17.6], [5.627, 5.524, 13.828], [5.556, 0.073, 14.538], [1.058, 6.18, 17.162], [5.339, 8.51, 14.261], [2.9, 4.559, 13.626], [8.951, 10.463, 17.079], [5.006, 1.258, 15.019], [6.541, 1.366, 16.913], [7.002, 5.678, 13.507], [3.941, 8.465, 15.58], [0.669, 5.162, 15.266], [9.409, 5.244, 14.578], [3.428, 0.322, 19.186], [10.246, 1.453, 17.653], [10.448, 8.104, 18.201], [4.041, 8.996, 16.836], [5.267, 6.328, 14.954]]}, "structure_after_r2SCAN": {"cell_angstrom": [10.5, 10.5, 28.0], "elements": "O Si O O Si O O O Si O O O Si Si O O Si O O Si Si Si O O O O O O O Si Si O O Si O Si Si O Si O O O O O O O Si O O Si O Si O Si O Si O O O Si O O O Si O O Si Si O O O O O O Hf O O Hf O Hf O Hf O O Hf O O O O O O Hf O O Hf Hf O O Hf O Hf O O O O O O Hf Hf Hf O Hf O Hf Hf O Hf O O O O Hf O O O Hf Hf O O Hf O O O Hf O O Hf O O O Hf O O O B B O O Mg Mg O B O O O Mg O O Mg O B O", "tags": "111010011110011110000000011011011100110100001000111110100110100100001011222122221211212122112121111122112111112221121122112212211222121112221221111111111111111111", "positions_angstrom": [[0.677, 8.386, 12.362], [9.932, 9.34, 11.904], [5.974, 6.172, 9.039], [5.727, 4.44, 7.218], [4.29, 8.295, 11.439], [9.86, 3.636, 5.818], [4.069, 10.345, 7.557], [7.425, 8.217, 10.375], [0.707, 1.555, 11.72], [6.829, 3.779, 9.5], [5.695, 7.989, 12.245], [3.89, 1.062, 5.214], [5.192, 7.603, 6.002], [7.21, 2.198, 9.569], [0.711, 4.77, 9.885], [3.2, 5.764, 9.079], [1.574, 5.986, 9.157], [2.062, 2.992, 5.567], [9.553, 6.292, 5.976], [6.739, 4.906, 8.376], [4.602, 10.347, 6.012], [10.162, 10.208, 6.444], [0.714, 2.523, 7.754], [4.682, 3.587, 5.13], [3.867, 2.398, 7.473], [8.639, 8.632, 12.596], [2.23, 1.297, 12.176], [0.279, 1.008, 5.647], [8.746, 2.063, 8.893], [8.544, 8.704, 9.283], [3.622, 2.554, 5.853], [1.348, 7.237, 10.174], [4.81, 1.806, 12.089], [7.165, 8.762, 11.885], [6.201, 0.14, 6.179], [4.479, 6.776, 8.846], [1.577, 7.195, 11.779], [0.628, 1.434, 10.123], [4.22, 1.172, 8.499], [3.414, 1.042, 9.872], [7.399, 4.626, 5.242], [4.439, 8.884, 5.304], [8.222, 4.952, 7.689], [5.248, 6.187, 5.208], [5.856, 1.428, 8.93], [1.017, 6.368, 7.684], [5.783, 4.693, 5.626], [9.318, 7.638, 8.312], [1.253, 5.623, 12.249], [0.175, 4.618, 11.438], [3.919, 9.821, 11.834], [3.656, 0.922, 11.486], [10.265, 0.379, 12.354], [8.778, 4.847, 6.143], [6.677, 10.205, 12.344], [7.301, 9.563, 6.682], [8.658, 9.953, 5.903], [0.353, 3.12, 12.028], [3.141, 7.386, 12.108], [10.303, 7.266, 7.068], [7.479, 1.873, 11.106], [10.142, 0.188, 7.998], [4.367, 7.405, 7.373], [8.4, 4.99, 13.264], [7.586, 9.566, 8.284], [0.325, 8.695, 6.414], [10.347, 1.604, 8.766], [0.586, 2.57, 6.139], [9.182, 5.133, 11.792], [6.732, 8.081, 6.279], [9.66, 9.367, 10.29], [4.373, 8.027, 9.875], [8.679, 9.897, 20.646], [5.18, 7.174, 20.845], [1.68, 8.648, 22.23], [5.112, 10.082, 17.028], [3.422, 2.252, 22.654], [10.426, 0.812, 21.124], [5.173, 4.645, 20.648], [10.426, 6.061, 21.131], [7.467, 8.723, 17.402], [5.182, 8.647, 22.235], [3.418, 5.992, 19.086], [4.02, 1.759, 15.961], [6.928, 0.81, 21.132], [3.214, 4.926, 16.877], [6.925, 2.25, 22.66], [8.943, 3.316, 17.182], [10.43, 9.943, 22.598], [1.678, 7.174, 20.843], [4.813, 5.088, 12.899], [8.599, 4.984, 18.242], [1.676, 1.924, 20.838], [7.847, 3.477, 13.492], [8.674, 3.397, 22.235], [2.497, 2.933, 16.395], [4.766, 3.179, 18.217], [2.368, 6.365, 14.538], [7.177, 10.414, 15.933], [7.936, 1.265, 14.601], [1.674, 3.396, 22.232], [6.933, 9.944, 22.608], [6.864, 8.658, 14.924], [1.128, 3.461, 17.828], [3.429, 7.504, 22.654], [5.22, 6.887, 17.259], [5.662, 2.878, 14.587], [5.086, 5.103, 18.38], [1.756, 10.226, 18.33], [3.502, 6.899, 15.98], [10.426, 2.249, 22.656], [3.427, 6.061, 21.129], [8.678, 7.174, 20.844], [6.686, 1.715, 12.902], [1.662, 5.204, 18.48], [8.676, 1.927, 20.842], [6.918, 7.092, 16.227], [7.028, 4.935, 16.593], [3.432, 9.946, 22.606], [10.431, 7.501, 22.659], [9.06, 6.636, 17.035], [8.71, 9.78, 18.536], [5.185, 9.894, 20.649], [5.178, 1.923, 20.846], [6.929, 5.724, 19.025], [8.68, 8.648, 22.232], [6.927, 6.059, 21.133], [10.318, 5.755, 19.047], [2.982, 8.874, 17.317], [3.427, 0.81, 21.128], [6.917, 4.692, 22.609], [1.684, 9.895, 20.645], [1.836, 3.723, 14.778], [5.174, 3.398, 22.234], [7.024, 0.6, 19.033], [10.43, 0.534, 19.009], [5.267, 1.249, 18.288], [8.668, 4.646, 20.651], [6.931, 7.5, 22.66], [1.674, 4.645, 20.649], [7.526, 3.126, 15.623], [10.419, 4.692, 22.605], [3.422, 4.695, 22.606], [1.501, 1.072, 16.899], [10.301, 7.256, 17.36], [5.655, 5.76, 13.66], [5.485, 0.576, 14.498], [0.954, 6.539, 16.922], [5.293, 9.266, 13.853], [3.001, 4.834, 13.48], [8.904, 10.876, 16.914], [5.026, 1.755, 15.057], [6.55, 1.765, 16.743], [7.069, 5.934, 13.449], [4.03, 8.812, 15.291], [0.712, 5.45, 15.079], [9.422, 5.274, 14.459], [3.365, 0.716, 18.959], [10.219, 1.837, 17.481], [10.396, 8.488, 17.959], [4.061, 9.357, 16.557], [5.251, 6.422, 14.845]]}, "run_times": ["melt and quench of 2 cells with the learned potential PET-MAD, 64 runs (162 atoms): 2,674 to 4,575 s each on 4 vCPUs (AMD EPYC, Intel Xeon).", "r²SCAN relaxation, 128 runs (162 atoms): 99 to 1,332 s each on 16 vCPUs (AMD EPYC, Intel Xeon).", "HSE06 single point, 4 runs (162 atoms): 365 to 832 s each on 16 vCPUs (AMD EPYC, Intel Xeon)."]}